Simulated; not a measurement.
{"material": "amorphous Al₆₂Si₃₀Ba₈ oxynitride with 34% N", "nominal_atomic_percent": {"Al": 26.09, "Ba": 3.37, "N": 19.69, "O": 38.22, "Si": 12.63}, "how_its_cells_were_made": "The learned potential PET-MAD-S 1.6 cooled 6 melts of about 100 atoms (starting temperature 3800 to 4200 K) at 84 to 93 K/ps, with its pressure corrected to DFT's, to 45% of their starting temperature, and then to 300 K in a few ps. VASP, in r²SCAN+rVV10 without spin, then relaxed each glass's atoms and volume at 0 K. Springs kept the hot anions from pairing. So fast a quench leaves more disorder than a real glass has, and the composition may really crystallise or unmix.", "cell": "Number 4 of 6. One cell's values scatter about the glass's.", "atoms_in_the_cell": {"Al": 27, "Ba": 3, "N": 19, "O": 39, "Si": 12}, "structure": {"method": "A learned potential's quench, last relaxed in r²SCAN+rVV10 by our DFT code.", "cubic_cell_side_angstrom": 10.739, "positions_angstrom": {"Al": [[5.87, 5.0, 10.36], [0.03, 1.87, 0.99], [8.4, 0.75, 5.14], [2.24, 0.58, 8.03], [7.23, 7.17, 3.94], [0.65, 3.81, 9.31], [9.12, 3.84, 2.84], [2.56, 2.08, 6.02], [5.68, 10.73, 9.71], [4.72, 2.85, 8.18], [1.51, 5.0, 4.75], [0.75, 4.4, 1.56], [4.72, 10.14, 1.89], [0.04, 2.34, 6.49], [4.56, 5.78, 4.4], [3.39, 5.38, 8.63], [7.7, 6.23, 8.36], [8.61, 8.63, 6.3], [9.24, 5.74, 0.0], [10.05, 8.28, 9.27], [10.57, 7.9, 4.16], [0.43, 5.91, 7.86], [0.5, 10.45, 5.45], [1.2, 9.93, 2.82], [2.12, 6.47, 2.6], [2.22, 8.35, 8.64], [5.45, 2.75, 5.26]], "Ba": [[3.56, 2.36, 0.4], [8.02, 2.77, 8.4], [4.55, 9.12, 5.93]], "N": [[1.6, 8.74, 10.31], [7.6, 10.67, 9.3], [8.5, 8.07, 8.17], [7.42, 3.15, 2.6], [10.65, 2.83, 2.61], [10.0, 7.43, 0.14], [8.95, 7.26, 5.07], [4.03, 1.55, 5.12], [3.51, 7.14, 8.67], [1.24, 3.13, 5.16], [5.66, 9.06, 8.88], [8.29, 0.54, 3.3], [1.03, 3.23, 0.19], [0.79, 0.19, 1.3], [7.65, 5.27, 9.94], [4.54, 4.25, 9.32], [1.2, 0.87, 6.6], [6.6, 6.08, 2.51], [5.36, 1.02, 2.69]], "O": [[5.28, 8.54, 2.0], [2.62, 2.1, 2.93], [6.81, 1.71, 4.85], [5.75, 6.97, 4.94], [5.38, 4.22, 1.17], [6.01, 6.57, 8.23], [3.14, 2.15, 7.71], [9.5, 10.06, 5.71], [0.09, 5.49, 6.18], [7.51, 8.75, 3.33], [5.33, 4.15, 3.99], [8.35, 5.35, 6.97], [3.1, 5.55, 5.3], [1.75, 0.68, 9.65], [5.67, 3.35, 6.83], [1.79, 4.85, 8.28], [9.03, 4.68, 4.39], [1.52, 6.1, 0.91], [7.14, 9.62, 6.65], [10.05, 9.14, 2.98], [2.83, 9.71, 7.74], [3.26, 10.34, 3.04], [1.91, 4.68, 2.92], [1.53, 8.2, 2.11], [1.14, 9.02, 4.7], [8.35, 9.89, 1.01], [5.24, 6.76, 0.07], [9.18, 1.97, 6.03], [0.59, 7.66, 8.06], [5.43, 1.56, 9.06], [0.83, 6.5, 3.92], [4.57, 10.62, 0.27], [3.96, 6.46, 2.71], [9.71, 4.95, 1.53], [0.78, 0.66, 3.96], [10.61, 2.89, 8.1], [9.25, 1.54, 0.08], [10.17, 10.06, 9.74], [10.28, 5.27, 9.25]], "Si": [[0.86, 7.61, 0.64], [6.25, 4.38, 2.53], [3.83, 1.13, 3.52], [9.24, 5.63, 5.64], [6.95, 1.58, 3.15], [5.29, 6.98, 1.77], [8.56, 9.75, 2.63], [1.1, 2.26, 3.64], [7.25, 9.32, 8.32], [5.07, 7.51, 9.15], [8.8, 0.03, 10.46], [1.03, 10.31, 10.54]]}}, "density": {"method": "The volume that VASP's r²SCAN+rVV10 gave after the learned potential's quench.", "known_error": "It was 4% from the measured density (root mean square) in 45 oxide glasses and dense films.", "g_per_cm3": 3.17}, "thermal_conductivity": {"method": "Calculated by the harmonic theory of Allen and Feldman, in r²SCAN+rVV10 without spin, by our plane-wave PAW DFT code. That relaxed the cell's atoms again at its volume, to 0.003 eV/Å, and found its force constants by perturbation theory, at 500 eV and Γ. They were interpolated to 4×4×4 wavevectors, with the long-ranged forces of the Born charges. A mode's diffusivity sums its couplings to the others by the heat flux, and we gave that sum's delta function a Gaussian's standard deviation of 1.5 meV, which is four spacings of the lower half of the modes. The modes have Bose–Einstein statistics, and the structure is frozen at every temperature. Anharmonicity, the long free paths of sound waves, any electrons' heat and a film's interfaces are left out.", "known_error": "It usually reads low, and it failed its check on films. For about 55 bulk oxide glasses at room temperature, it gave a median 0.8 of the measured value, and 0.65 to 1.1 for eight in ten. About a quarter of those were measured as diffusivities, which we multiplied by our own heat capacities. For 19 oxide and nitride films the median was 0.8 too, but that range was 0.5 to 1.6, and it predicted the changes between one laboratory's films no better than assuming none. In–Zn and In–Ga–Zn oxides read 0.45 to 0.75, and no oxide of Hf or Zr could be checked. Other temperatures are nearly unchecked, and the cold values can be much lower still, as Si₃N₄'s was at 100 K.", "at_300_k_w_per_m_k": 1.06, "along_x_y_and_z_at_300_k_w_per_m_k": [1.05, 1.11, 1.01], "by_temperature_w_per_m_k": {"100 K": 0.426, "150 K": 0.661, "200 K": 0.834, "250 K": 0.962, "300 K": 1.06, "400 K": 1.18, "500 K": 1.25, "600 K": 1.3}}, "dielectric_response": {"method": "Perturbation theory in r²SCAN+rVV10 by our DFT code, on a shifted 2×2×2 mesh, with the ions' part from the harmonic modes at Γ. One soft mode can dominate that part in a cell.", "known_error": "These weren't themselves checked against measurements. In 356 oxide cells both constants were a median 2% above those of a method in VASP, whose static constant erred by about 25% against measured oxides. That one was 1.6 to 1.8 times too high for five of nine films with much La or Zr, and only 0.4 to 0.6 of the four highest measured constants, those of Nb₂O₅, SrTa₂O₆, LaLuO₃ and a bismuth borate.", "electronic_dielectric_constant": 3.09, "static_dielectric_constant": 7.99, "mean_born_charges_e": {"Al": 2.63, "Ba": 2.67, "N": -2.17, "O": -1.91, "Si": 3.06}}, "run_times": ["r²SCAN+rVV10 relaxation, perturbation theory with a field and Allen–Feldman sums in our DFT code (100 atoms): 350 s on 16 vCPUs (AMD EPYC)."]}